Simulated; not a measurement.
{"material": "amorphous AlLuO₃ on GaSb", "family": "amorphous insulators on silicon, germanium and other cubic channels", "design": {"channel": "GaSb", "host": "Al", "guest": "Lu", "share": 0.5, "nitrogen": 0}, "what": "one periodic stack of amorphous AlLuO₃ and GaSb(001), with two interfaces", "formula": "Al33Ga48Lu33O111Sb40", "method": "A stack is periodic, with two abrupt interfaces on GaSb(001), and has no native oxide, interlayer, hydrogen or fixed charge. Both of the channel's faces end in Ga. The insulator has just enough extra anions to take the electrons of the faces' cut bonds. The insulator was melted and quenched between the faces by the learned potential PET-MAD, with every mass set to 25 u, under restraints that keep the channel whole, its back bonds free of anions, the anions apart and the film unpolarised. Then r²SCAN relaxed it for up to about eight steps at one k-point, with the channel's inner planes held, and lined up the two sides by the potentials at their atoms. The insulator's edges are medians over 6 cells of the glass alone, which PET-MAD quenched and r²SCAN relaxed. They are from PBE0 with 1/ε∞ of exact exchange, in one snapshot of PET-MAD's zero-point and 300 K vibrations. The channel's edges are HSE06's at r²SCAN's lattice, with the valence edge raised as spin–orbit coupling raises r²SCAN's. The code is our DFT code, but for the channel's lattice and spin–orbit shift and the glass's ε∞, which are VASP's.", "check_against_measurements": {"summary": "This method failed its check, against internal photoemission from one group on 12 channels and photoemission from seven groups on silicon. Between channels, a change in the insulator's conduction edge over the channel's valence edge was 0.68 eV off (root mean square), where 0.5 was allowed and predicting no change gives 0.70. A change of insulator was 0.69 eV off for electrons, against 0.64, and 0.87 for holes, against 0.92. Without silica, both were about twice as far off as predicting no change. Against internal photoemission, the conduction edges of insulators other than silica lay 0.5 eV too low on silicon, on average, and 0.5 eV too high on germanium. Barriers for holes were 0.7 eV too high on average, and Al₂O₃'s and HfO₂'s on silicon 0.9 to 2.3 eV too high. Nine of the alloy channels weren't compared, SiGe among them. The channel's gap, which the barrier for electrons subtracts, is unchecked, as are the density, the permittivity and the bonds.", "properties": {}}, "caveats": ["The potential feels no long-range field, and it sets where the ions near the interface end up, and so the interface's dipole. Melting eight pairs again in r²SCAN moved their mean barriers by up to 0.7 eV, and the standard errors leave that out.", "A stack has a gap if r²SCAN gives it over 0.3 eV at its one k-point. The others are averaged in, and the mean is unsound if they are the majority.", "By our own rule, a cell is partly crystallised if its cations' strongest Bragg peak is over half a perfect crystal's. Glassy ones have 0.15 to 0.4 of it, and some lie between.", "The hybrid's gaps of these glasses can miss those of real films by about 2 eV either way. Silica's is 9.9 eV against a measured 8.9 (Afanas'ev and Stesmans, 2000)."], "against_photoemission": "This very pair wasn't compared. In the check's Al₂O₃ on GaSb, the insulator's conduction edge over the channel's valence edge is within 0.1 eV of one group's measured value, and the barrier for holes is 1.14 eV above what follows from that group's gap of the insulator. This design may miss by another amount.", "this_stack": {"electron_barrier_ev": 2.325, "hole_barrier_ev": 3.555, "r2scan_gap_at_one_k_point_ev": 1.069}, "mean_of_all_stacks": {"electron_barrier_ev": 2.304, "hole_barrier_ev": 3.576, "percent_with_a_gap": 90.0}, "partly_crystallised": false, "strongest_bragg_peak_of_the_cations": 0.223, "mean_atom_of_the_channel_faces": {"bonds_to_insulator_anions": 2.125, "bonds_to_insulator_cations": 0.25, "bonds_along_the_face": 0.0, "share_with_under_four_bonds": 0.0}, "largest_force_left_ev_angstrom": 0.15, "quench_ps": 13.8, "structure_from_learned_potential": {"lattice_angstrom": [[12.272, 0.0, 0.0], [0.0, 12.272, 0.0], [0.0, 0.0, 32.834]], "sites_fractional": [["Ga", 0.0117, 0.0325, 0.463], ["Ga", 0.2201, 0.2237, 0.4745], ["Ga", 0.024, 0.5201, 0.4559], ["Ga", 0.2283, 0.7203, 0.4677], ["Ga", 0.5524, 0.043, 0.4839], ["Ga", 0.746, 0.2549, 0.4658], ["Ga", 0.4771, 0.5257, 0.4687], ["Ga", 0.6886, 0.7161, 0.4729], ["Sb", 0.1315, 0.365, 0.4168], ["Sb", 0.3816, 0.1223, 0.4323], ["Sb", 0.1217, 0.8748, 0.4244], ["Sb", 0.3659, 0.633, 0.415], ["Sb", 0.6131, 0.3859, 0.4252], ["Sb", 0.8717, 0.1358, 0.4175], ["Sb", 0.6206, 0.8834, 0.4269], ["Sb", 0.8604, 0.6302, 0.4237], ["Ga", 0.0007, 0.2519, 0.3711], ["Ga", 0.2553, 0.9994, 0.3783], ["Ga", 0.9951, 0.7505, 0.3759], ["Ga", 0.2493, 0.4965, 0.3716], ["Ga", 0.4957, 0.2493, 0.3779], ["Ga", 0.7487, 0.9963, 0.3749], ["Ga", 0.5035, 0.7585, 0.3744], ["Ga", 0.7482, 0.4989, 0.3753], ["Sb", 0.125, 0.125, 0.327], ["Sb", 0.375, 0.375, 0.327], ["Sb", 0.125, 0.625, 0.327], ["Sb", 0.375, 0.875, 0.327], ["Sb", 0.625, 0.125, 0.327], ["Sb", 0.875, 0.375, 0.327], ["Sb", 0.625, 0.625, 0.327], ["Sb", 0.875, 0.875, 0.327], ["Ga", 0.0, 0.0, 0.2803], ["Ga", 0.25, 0.25, 0.2803], ["Ga", 0.0, 0.5, 0.2803], ["Ga", 0.25, 0.75, 0.2803], ["Ga", 0.5, 0.0, 0.2803], ["Ga", 0.75, 0.25, 0.2803], ["Ga", 0.5, 0.5, 0.2803], ["Ga", 0.75, 0.75, 0.2803], ["Sb", 0.125, 0.375, 0.2336], ["Sb", 0.375, 0.125, 0.2336], ["Sb", 0.125, 0.875, 0.2336], ["Sb", 0.375, 0.625, 0.2336], ["Sb", 0.625, 0.375, 0.2336], ["Sb", 0.875, 0.125, 0.2336], ["Sb", 0.625, 0.875, 0.2336], ["Sb", 0.875, 0.625, 0.2336], ["Ga", 0.0, 0.25, 0.1869], ["Ga", 0.25, 0.0, 0.1869], ["Ga", 0.0, 0.75, 0.1869], ["Ga", 0.25, 0.5, 0.1869], ["Ga", 0.5, 0.25, 0.1869], ["Ga", 0.75, 0.0, 0.1869], ["Ga", 0.5, 0.75, 0.1869], ["Ga", 0.75, 0.5, 0.1869], ["Sb", 0.125, 0.125, 0.1402], ["Sb", 0.375, 0.375, 0.1402], ["Sb", 0.125, 0.625, 0.1402], ["Sb", 0.375, 0.875, 0.1402], ["Sb", 0.625, 0.125, 0.1402], ["Sb", 0.875, 0.375, 0.1402], ["Sb", 0.625, 0.625, 0.1402], ["Sb", 0.875, 0.875, 0.1402], ["Ga", 0.0026, 0.9965, 0.0921], ["Ga", 0.2545, 0.2471, 0.0928], ["Ga", 0.9944, 0.5045, 0.0932], ["Ga", 0.252, 0.7545, 0.0927], ["Ga", 0.498, 0.9977, 0.0906], ["Ga", 0.7484, 0.2542, 0.0923], ["Ga", 0.511, 0.4907, 0.0927], ["Ga", 0.7499, 0.7489, 0.0908], ["Sb", 0.1326, 0.3888, 0.0502], ["Sb", 0.3696, 0.1196, 0.045], ["Sb", 0.1346, 0.8798, 0.0428], ["Sb", 0.3936, 0.6311, 0.0493], ["Sb", 0.6419, 0.3827, 0.0419], ["Sb", 0.8793, 0.1292, 0.0452], ["Sb", 0.6193, 0.8609, 0.0402], ["Sb", 0.8734, 0.6207, 0.0416], ["Ga", 0.0427, 0.239, 0.0057], ["Ga", 0.2226, 0.0226, 0.9883], ["Ga", 0.9973, 0.7606, 0.9999], ["Ga", 0.2802, 0.4971, 0.0065], ["Ga", 0.5012, 0.2544, 0.0045], ["Ga", 0.6968, 0.0443, 0.0093], ["Ga", 0.5418, 0.6763, 0.9914], ["Ga", 0.7711, 0.5015, 0.9807], ["O", 0.6364, 0.1698, 0.8877], ["O", 0.9318, 0.9053, 0.5924], ["O", 0.8171, 0.5635, 0.9265], ["O", 0.2608, 0.3141, 0.5161], ["Al", 0.7498, 0.6736, 0.5636], ["O", 0.5481, 0.989, 0.5348], ["O", 0.8161, 0.3639, 0.951], ["O", 0.6394, 0.267, 0.7294], ["O", 0.5648, 0.91, 0.6324], ["Lu", 0.3624, 0.4069, 0.7136], ["O", 0.8723, 0.3365, 0.6009], ["O", 0.7104, 0.7635, 0.9089], ["O", 0.0037, 0.7736, 0.6491], ["Al", 0.887, 0.2421, 0.9332], ["O", 0.9046, 0.9245, 0.894], ["Lu", 0.8945, 0.426, 0.5482], ["Lu", 0.8131, 0.2621, 0.7291], ["O", 0.8893, 0.3267, 0.7946], ["Al", 0.1539, 0.2176, 0.9334], ["Lu", 0.7866, 0.9824, 0.7847], ["Al", 0.873, 0.7952, 0.6207], ["Lu", 0.5929, 0.7448, 0.8172], ["O", 0.5134, 0.4768, 0.5797], ["Al", 0.39, 0.8662, 0.7481], ["Lu", 0.4873, 0.0818, 0.9317], ["Al", 0.0221, 0.3854, 0.7916], ["Lu", 0.335, 0.2151, 0.6418], ["Lu", 0.5484, 0.3256, 0.8866], ["O", 0.1007, 0.9207, 0.8669], ["Lu", 0.1802, 0.4694, 0.5238], ["Lu", 0.9009, 0.7525, 0.7731], ["Al", 0.2021, 0.9993, 0.9031], ["Lu", 0.1957, 0.6256, 0.7866], ["O", 0.9126, 0.8864, 0.8126], ["O", 0.6011, 0.4109, 0.801], ["O", 0.6359, 0.573, 0.97], ["Lu", 0.1247, 0.4089, 0.6343], ["Lu", 0.762, 0.4996, 0.8084], ["Lu", 0.6408, 0.7906, 0.7179], ["Lu", 0.0424, 0.6342, 0.6106], ["Lu", 0.0701, 0.9569, 0.6246], ["Al", 0.2395, 0.8369, 0.5553], ["O", 0.7852, 0.8161, 0.6647], ["O", 0.5, 0.6113, 0.8516], ["Al", 0.6512, 0.4302, 0.5815], ["Al", 0.1398, 0.1687, 0.7948], ["Al", 0.4103, 0.6403, 0.7358], ["O", 0.3096, 0.7409, 0.7413], ["Lu", 0.1376, 0.7438, 0.6917], ["O", 0.7101, 0.2096, 0.8098], ["O", 0.8663, 0.1066, 0.7489], ["O", 0.2729, 0.354, 0.6036], ["O", 0.6919, 0.9763, 0.7039], ["O", 0.6111, 0.677, 0.586], ["O", 0.0215, 0.2691, 0.9481], ["O", 0.4134, 0.8909, 0.8001], ["Al", 0.0689, 0.0534, 0.5408], ["O", 0.8808, 0.6722, 0.5897], ["Lu", 0.7536, 0.0243, 0.894], ["Lu", 0.642, 0.5975, 0.9005], ["Al", 0.638, 0.787, 0.6239], ["Lu", 0.4346, 0.4754, 0.8143], ["O", 0.68, 0.4342, 0.6355], ["Al", 0.0066, 0.5549, 0.8586], ["O", 0.257, 0.5558, 0.9542], ["O", 0.1534, 0.9473, 0.5562], ["Lu", 0.2059, 0.3929, 0.8636], ["O", 0.2563, 0.0619, 0.6521], ["Lu", 0.6072, 0.2614, 0.6645], ["Lu", 0.3712, 0.6233, 0.8972], ["O", 0.0152, 0.4356, 0.5024], ["O", 0.4273, 0.5599, 0.6933], ["O", 0.0521, 0.3999, 0.739], ["O", 0.6614, 0.1511, 0.4963], ["O", 0.0845, 0.4883, 0.5769], ["O", 0.745, 0.823, 0.5907], ["O", 0.1798, 0.775, 0.8151], ["Al", 0.9778, 0.979, 0.845], ["Al", 0.8268, 0.4013, 0.6491], ["Lu", 0.5266, 0.5609, 0.6414], ["O", 0.8952, 0.8921, 0.7323], ["Lu", 0.9587, 0.5331, 0.711], ["O", 0.3405, 0.5387, 0.7643], ["Al", 0.6023, 0.278, 0.7804], ["O", 0.2266, 0.3291, 0.6868], ["Lu", 0.8123, 0.9431, 0.5498], ["Al", 0.819, 0.4276, 0.8997], ["O", 0.2436, 0.3268, 0.9225], ["Al", 0.1022, 0.2881, 0.7085], ["Lu", 0.4639, 0.6346, 0.5503], ["O", 0.5164, 0.8296, 0.8691], ["Lu", 0.8814, 0.741, 0.916], ["O", 0.4077, 0.1757, 0.5848], ["O", 0.8291, 0.4207, 0.704], ["O", 0.2087, 0.7087, 0.8991], ["O", 0.0931, 0.5051, 0.8967], ["O", 0.031, 0.6781, 0.9534], ["Lu", 0.2282, 0.9467, 0.8076], ["O", 0.6265, 0.2919, 0.5703], ["O", 0.2964, 0.9353, 0.8676], ["Al", 0.2523, 0.9596, 0.688], ["O", 0.2879, 0.8287, 0.6667], ["O", 0.7221, 0.811, 0.7749], ["Al", 0.9606, 0.973, 0.9415], ["O", 0.1041, 0.9764, 0.9462], ["O", 0.0734, 0.0397, 0.8007], ["O", 0.3585, 0.8725, 0.5844], ["O", 0.5953, 0.1294, 0.9848], ["O", 0.7126, 0.638, 0.8383], ["O", 0.2852, 0.9622, 0.7401], ["O", 0.4436, 0.4624, 0.9112], ["O", 0.0259, 0.275, 0.6638], ["Al", 0.5628, 0.9873, 0.6786], ["O", 0.9247, 0.028, 0.6659], ["O", 0.1156, 0.1218, 0.4943], ["O", 0.3988, 0.6551, 0.6107], ["O", 0.1078, 0.1798, 0.742], ["O", 0.2753, 0.1347, 0.8043], ["O", 0.4746, 0.0593, 0.8656], ["O", 0.8602, 0.2844, 0.8821], ["Al", 0.3822, 0.2273, 0.8058], ["O", 0.1124, 0.2959, 0.8173], ["O", 0.1679, 0.1664, 0.9845], ["O", 0.7462, 0.5193, 0.5558], ["O", 0.764, 0.7536, 0.5181], ["O", 0.2864, 0.5364, 0.8451], ["O", 0.141, 0.6005, 0.4803], ["O", 0.8522, 0.586, 0.763], ["O", 0.8726, 0.0972, 0.9396], ["Lu", 0.0122, 0.0298, 0.7309], ["O", 0.7822, 0.1043, 0.5738], ["O", 0.4973, 0.8984, 0.7145], ["O", 0.8851, 0.4859, 0.8557], ["O", 0.0581, 0.6778, 0.7444], ["Al", 0.5949, 0.1105, 0.8394], ["O", 0.3761, 0.3851, 0.9945], ["O", 0.6809, 0.4322, 0.8829], ["O", 0.2926, 0.7556, 0.5163], ["O", 0.6739, 0.9918, 0.8349], ["O", 0.9521, 0.9989, 0.5135], ["O", 0.5682, 0.6338, 0.4926], ["O", 0.0734, 0.5092, 0.8135], ["O", 0.1591, 0.1336, 0.8915], ["O", 0.3828, 0.5037, 0.5147], ["Lu", 0.467, 0.0094, 0.5892], ["Al", 0.717, 0.2054, 0.5449], ["O", 0.605, 0.6992, 0.6654], ["O", 0.9991, 0.6984, 0.8645], ["O", 0.468, 0.259, 0.941], ["O", 0.1878, 0.7492, 0.5955], ["O", 0.5011, 0.7195, 0.9376], ["Al", 0.37, 0.3695, 0.9425], ["O", 0.9403, 0.5031, 0.6459], ["O", 0.5147, 0.1107, 0.6592], ["Al", 0.1246, 0.7777, 0.8643], ["O", 0.8057, 0.296, 0.5162], ["Al", 0.1401, 0.61, 0.9306], ["O", 0.5154, 0.1759, 0.8015], ["Al", 0.3199, 0.7689, 0.6204], ["Al", 0.5847, 0.8264, 0.916], ["Lu", 0.3973, 0.3365, 0.5597], ["O", 0.1121, 0.9269, 0.6915], ["Al", 0.8258, 0.9395, 0.6881], ["O", 0.0401, 0.1089, 0.5886], ["Al", 0.4307, 0.9308, 0.8513], ["O", 0.783, 0.2436, 0.6645], ["O", 0.5273, 0.6976, 0.7577], ["Lu", 0.9034, 0.1727, 0.6226], ["O", 0.4013, 0.3267, 0.7677], ["O", 0.3152, 0.0194, 0.9425], ["Al", 0.8419, 0.2276, 0.8323], ["O", 0.8799, 0.0904, 0.8416], ["O", 0.3881, 0.3223, 0.8478], ["O", 0.1329, 0.5766, 0.6653], ["O", 0.9104, 0.8569, 0.9686], ["O", 0.4539, 0.3386, 0.6657], ["O", 0.6152, 0.9593, 0.9301]]}, "structure_after_r2scan": {"lattice_angstrom": [[12.272, 0.0, 0.0], [0.0, 12.272, 0.0], [0.0, 0.0, 32.834]], "sites_fractional": [["Ga", 0.0086, 0.0269, 0.4622], ["Ga", 0.2166, 0.2229, 0.4745], ["Ga", 0.0202, 0.5175, 0.4575], ["Ga", 0.2299, 0.7157, 0.4679], ["Ga", 0.5385, 0.0346, 0.4849], ["Ga", 0.7363, 0.2364, 0.4632], ["Ga", 0.4794, 0.5227, 0.4684], ["Ga", 0.6872, 0.7147, 0.4743], ["Sb", 0.1269, 0.3645, 0.4178], ["Sb", 0.3776, 0.1217, 0.4322], ["Sb", 0.1226, 0.8717, 0.4251], ["Sb", 0.3669, 0.6298, 0.4149], ["Sb", 0.6114, 0.3802, 0.4257], ["Sb", 0.8705, 0.129, 0.4157], ["Sb", 0.6168, 0.8807, 0.428], ["Sb", 0.8569, 0.6273, 0.4252], ["Ga", 0.9994, 0.2509, 0.3709], ["Ga", 0.254, 0.9976, 0.3783], ["Ga", 0.9936, 0.7488, 0.3766], ["Ga", 0.2473, 0.4944, 0.3719], ["Ga", 0.4928, 0.2472, 0.3776], ["Ga", 0.7443, 0.9911, 0.3746], ["Ga", 0.5024, 0.7572, 0.3743], ["Ga", 0.7466, 0.4967, 0.3757], ["Sb", 0.125, 0.125, 0.327], ["Sb", 0.375, 0.375, 0.327], ["Sb", 0.125, 0.625, 0.327], ["Sb", 0.375, 0.875, 0.327], ["Sb", 0.625, 0.125, 0.327], ["Sb", 0.875, 0.375, 0.327], ["Sb", 0.625, 0.625, 0.327], ["Sb", 0.875, 0.875, 0.327], ["Ga", 0.0, 0.0, 0.2803], ["Ga", 0.25, 0.25, 0.2803], ["Ga", 0.0, 0.5, 0.2803], ["Ga", 0.25, 0.75, 0.2803], ["Ga", 0.5, 0.0, 0.2803], ["Ga", 0.75, 0.25, 0.2803], ["Ga", 0.5, 0.5, 0.2803], ["Ga", 0.75, 0.75, 0.2803], ["Sb", 0.125, 0.375, 0.2336], ["Sb", 0.375, 0.125, 0.2336], ["Sb", 0.125, 0.875, 0.2336], ["Sb", 0.375, 0.625, 0.2336], ["Sb", 0.625, 0.375, 0.2336], ["Sb", 0.875, 0.125, 0.2336], ["Sb", 0.625, 0.875, 0.2336], ["Sb", 0.875, 0.625, 0.2336], ["Ga", 0.0, 0.25, 0.1869], ["Ga", 0.25, 0.0, 0.1869], ["Ga", 0.0, 0.75, 0.1869], ["Ga", 0.25, 0.5, 0.1869], ["Ga", 0.5, 0.25, 0.1869], ["Ga", 0.75, 0.0, 0.1869], ["Ga", 0.5, 0.75, 0.1869], ["Ga", 0.75, 0.5, 0.1869], ["Sb", 0.125, 0.125, 0.1402], ["Sb", 0.375, 0.375, 0.1402], ["Sb", 0.125, 0.625, 0.1402], ["Sb", 0.375, 0.875, 0.1402], ["Sb", 0.625, 0.125, 0.1402], ["Sb", 0.875, 0.375, 0.1402], ["Sb", 0.625, 0.625, 0.1402], ["Sb", 0.875, 0.875, 0.1402], ["Ga", 0.9974, 0.0005, 0.0906], ["Ga", 0.2488, 0.2515, 0.0941], ["Ga", 0.9966, 0.505, 0.0923], ["Ga", 0.2535, 0.7523, 0.092], ["Ga", 0.4955, 0.9993, 0.0919], ["Ga", 0.753, 0.2495, 0.0913], ["Ga", 0.5112, 0.4922, 0.0938], ["Ga", 0.7512, 0.7492, 0.0909], ["Sb", 0.1341, 0.3886, 0.0473], ["Sb", 0.3629, 0.1216, 0.0472], ["Sb", 0.1362, 0.8837, 0.0434], ["Sb", 0.3916, 0.6234, 0.0482], ["Sb", 0.6452, 0.3866, 0.0439], ["Sb", 0.8689, 0.1222, 0.0393], ["Sb", 0.6151, 0.8629, 0.0417], ["Sb", 0.8742, 0.6237, 0.0415], ["Ga", 0.0374, 0.2382, 0.0047], ["Ga", 0.2161, 0.0293, 0.9881], ["Ga", 0.9963, 0.7682, 0.0014], ["Ga", 0.2904, 0.4847, 0.002], ["Ga", 0.4933, 0.2643, 0.0133], ["Ga", 0.6705, 0.0359, 0.9967], ["Ga", 0.5436, 0.6824, 0.9946], ["Ga", 0.7705, 0.5079, 0.9804], ["O", 0.6696, 0.1749, 0.8823], ["O", 0.9279, 0.8851, 0.5903], ["O", 0.8182, 0.573, 0.9276], ["O", 0.2574, 0.3094, 0.5173], ["Al", 0.7406, 0.6683, 0.5645], ["O", 0.5193, 0.9883, 0.5359], ["O", 0.8156, 0.3715, 0.9504], ["O", 0.6426, 0.2832, 0.7293], ["O", 0.557, 0.9151, 0.6344], ["Lu", 0.3762, 0.4088, 0.7157], ["O", 0.8777, 0.3357, 0.5983], ["O", 0.7131, 0.7773, 0.9125], ["O", 0.996, 0.7681, 0.6508], ["Al", 0.8847, 0.249, 0.9315], ["O", 0.9102, 0.9293, 0.8942], ["Lu", 0.876, 0.4102, 0.5421], ["Lu", 0.8142, 0.2728, 0.7325], ["O", 0.8849, 0.3355, 0.7957], ["Al", 0.1532, 0.229, 0.9322], ["Lu", 0.7969, 0.9921, 0.7822], ["Al", 0.8612, 0.7885, 0.6237], ["Lu", 0.6048, 0.77, 0.8189], ["O", 0.5098, 0.4733, 0.579], ["Al", 0.3969, 0.8681, 0.7503], ["Lu", 0.4742, 0.0915, 0.9319], ["Al", 0.0191, 0.3907, 0.7921], ["Lu", 0.3541, 0.2175, 0.6449], ["Lu", 0.5701, 0.3216, 0.875], ["O", 0.1049, 0.9294, 0.8674], ["Lu", 0.1858, 0.4719, 0.5228], ["Lu", 0.9075, 0.7599, 0.7734], ["Al", 0.2011, 0.0078, 0.9029], ["Lu", 0.2058, 0.6355, 0.7873], ["O", 0.9153, 0.8925, 0.8136], ["O", 0.597, 0.4166, 0.8059], ["O", 0.6351, 0.58, 0.9707], ["Lu", 0.1395, 0.4119, 0.6347], ["Lu", 0.761, 0.5125, 0.8099], ["Lu", 0.6461, 0.7914, 0.7163], ["Lu", 0.0315, 0.6276, 0.6112], ["Lu", 0.0682, 0.9365, 0.6187], ["Al", 0.2392, 0.8285, 0.5561], ["O", 0.7902, 0.811, 0.671], ["O", 0.5032, 0.6394, 0.8556], ["Al", 0.6467, 0.4275, 0.58], ["Al", 0.1415, 0.1736, 0.7946], ["Al", 0.4245, 0.6398, 0.7402], ["O", 0.3248, 0.7393, 0.7485], ["Lu", 0.1321, 0.7459, 0.6907], ["O", 0.7112, 0.2064, 0.8035], ["O", 0.8775, 0.1166, 0.7454], ["O", 0.2823, 0.3476, 0.6061], ["O", 0.6971, 0.9797, 0.7048], ["O", 0.5999, 0.6779, 0.584], ["O", 0.0192, 0.274, 0.9476], ["O", 0.4247, 0.8996, 0.8017], ["Al", 0.0693, 0.0475, 0.539], ["O", 0.8642, 0.6637, 0.5941], ["Lu", 0.7585, 0.0207, 0.8922], ["Lu", 0.6419, 0.6091, 0.9012], ["Al", 0.6167, 0.7877, 0.6212], ["Lu", 0.4388, 0.5016, 0.8238], ["O", 0.6848, 0.4341, 0.6331], ["Al", 0.0088, 0.5658, 0.8581], ["O", 0.2624, 0.5641, 0.9536], ["O", 0.1562, 0.9411, 0.5533], ["Lu", 0.2018, 0.4099, 0.8602], ["O", 0.3138, 0.0453, 0.65], ["Lu", 0.6183, 0.2713, 0.665], ["Lu", 0.3694, 0.6404, 0.901], ["O", 0.0138, 0.4411, 0.5066], ["O", 0.4387, 0.5629, 0.6969], ["O", 0.0487, 0.4002, 0.7392], ["O", 0.6546, 0.1357, 0.4961], ["O", 0.1185, 0.5033, 0.5796], ["O", 0.7351, 0.8249, 0.5953], ["O", 0.1825, 0.7835, 0.8163], ["Al", 0.9829, 0.9868, 0.8442], ["Al", 0.8331, 0.3999, 0.6479], ["Lu", 0.5216, 0.5546, 0.6412], ["O", 0.9106, 0.9023, 0.7327], ["Lu", 0.9626, 0.5363, 0.7109], ["O", 0.3544, 0.534, 0.7678], ["Al", 0.5838, 0.2908, 0.7778], ["O", 0.236, 0.337, 0.6902], ["Lu", 0.8102, 0.9327, 0.5493], ["Al", 0.8232, 0.4387, 0.8997], ["O", 0.2412, 0.3387, 0.9193], ["Al", 0.1082, 0.293, 0.7088], ["Lu", 0.4524, 0.6323, 0.5492], ["O", 0.5239, 0.8463, 0.8746], ["Lu", 0.8848, 0.7469, 0.9171], ["O", 0.4157, 0.1788, 0.5872], ["O", 0.8322, 0.4276, 0.703], ["O", 0.2074, 0.7238, 0.9026], ["O", 0.0918, 0.5184, 0.8974], ["O", 0.0306, 0.6839, 0.9553], ["Lu", 0.2315, 0.9539, 0.8071], ["O", 0.6285, 0.2902, 0.5674], ["O", 0.3017, 0.9515, 0.8673], ["Al", 0.2682, 0.9518, 0.6856], ["O", 0.2941, 0.813, 0.6704], ["O", 0.7324, 0.8185, 0.7725], ["Al", 0.9598, 0.9807, 0.942], ["O", 0.1026, 0.9851, 0.9468], ["O", 0.0766, 0.045, 0.8011], ["O", 0.3583, 0.8567, 0.5856], ["O", 0.5712, 0.1455, 0.9849], ["O", 0.7162, 0.6537, 0.8398], ["O", 0.2854, 0.9552, 0.7396], ["O", 0.4431, 0.4708, 0.9013], ["O", 0.0409, 0.2712, 0.6626], ["Al", 0.5664, 0.9943, 0.6804], ["O", 0.9239, 0.025, 0.6632], ["O", 0.1116, 0.1193, 0.4932], ["O", 0.3884, 0.6425, 0.6113], ["O", 0.1175, 0.1832, 0.7414], ["O", 0.2791, 0.14, 0.8023], ["O", 0.4941, 0.0611, 0.8682], ["O", 0.8633, 0.2965, 0.8808], ["Al", 0.3796, 0.2387, 0.8042], ["O", 0.1093, 0.3, 0.8167], ["O", 0.1691, 0.1756, 0.9834], ["O", 0.7379, 0.5166, 0.5529], ["O", 0.7587, 0.7552, 0.5208], ["O", 0.2828, 0.5649, 0.8464], ["O", 0.139, 0.5989, 0.4788], ["O", 0.8584, 0.5911, 0.7647], ["O", 0.8706, 0.1035, 0.9376], ["Lu", 0.0202, 0.0405, 0.7235], ["O", 0.782, 0.0979, 0.5735], ["O", 0.5022, 0.9031, 0.7165], ["O", 0.8864, 0.4994, 0.8557], ["O", 0.0642, 0.6837, 0.7455], ["Al", 0.6087, 0.1128, 0.8381], ["O", 0.3914, 0.3764, 0.9851], ["O", 0.686, 0.4455, 0.8822], ["O", 0.2899, 0.7374, 0.5194], ["O", 0.6765, 0.9867, 0.8314], ["O", 0.9514, 0.9916, 0.5131], ["O", 0.5659, 0.6324, 0.4935], ["O", 0.077, 0.5131, 0.8139], ["O", 0.1587, 0.1412, 0.8914], ["O", 0.38, 0.4992, 0.513], ["Lu", 0.4487, 0.0075, 0.5936], ["Al", 0.7109, 0.193, 0.5438], ["O", 0.5969, 0.7015, 0.6635], ["O", 0.0011, 0.7083, 0.8644], ["O", 0.4639, 0.2579, 0.9201], ["O", 0.1772, 0.7593, 0.5998], ["O", 0.5016, 0.7319, 0.9419], ["Al", 0.3791, 0.3678, 0.9316], ["O", 0.9496, 0.4956, 0.6451], ["O", 0.5271, 0.1231, 0.6636], ["Al", 0.126, 0.7864, 0.8652], ["O", 0.8008, 0.278, 0.5126], ["Al", 0.1407, 0.6188, 0.932], ["O", 0.5169, 0.2103, 0.8181], ["Al", 0.3143, 0.7583, 0.6224], ["Al", 0.5879, 0.8384, 0.9219], ["Lu", 0.3974, 0.3327, 0.5595], ["O", 0.1246, 0.9387, 0.6832], ["Al", 0.8301, 0.9396, 0.6892], ["O", 0.0398, 0.0955, 0.5877], ["Al", 0.4365, 0.9398, 0.853], ["O", 0.7943, 0.2507, 0.6648], ["O", 0.5414, 0.6996, 0.7613], ["Lu", 0.9076, 0.1707, 0.6214], ["O", 0.436, 0.2991, 0.7595], ["O", 0.3118, 0.0249, 0.9432], ["Al", 0.8356, 0.2323, 0.8325], ["O", 0.8808, 0.0958, 0.8411], ["O", 0.3558, 0.3486, 0.8369], ["O", 0.1309, 0.5812, 0.6674], ["O", 0.9111, 0.8642, 0.9692], ["O", 0.4656, 0.3543, 0.6643], ["O", 0.6231, 0.9725, 0.9395]]}, "definitions": "The barrier for holes is the channel's valence edge less the insulator's, and that for electrons is the insulator's conduction edge less the channel's. By our own rule, the glass's valence edge passes over one filled level for every 20 anions, which in oxides usually puts it 0.2 to 0.7 eV under the highest, and with nitrogen can put it further. Its conduction edge passes over up to as many empty levels that are spread over fewer than ten atoms.", "run_times": ["r²SCAN and HSE06 on the channel's crystal in our DFT code (8 atoms): 64 s on 16 vCPUs (AMD EPYC).", "melt, quench and vibrations of the glass with PET-MAD, 6 runs (110 atoms): 2,992 to 3,443 s each on 4 vCPUs (AMD EPYC).", "r²SCAN relaxation of the glass in our DFT code, 6 runs (110 atoms): 153 to 963 s each on 16 vCPUs (AMD EPYC, Intel Xeon).", "levels of the glass in our DFT code, once with HSE06 and twice with dielectric-dependent PBE0, 6 runs (110 atoms): 305 to 1,086 s each on 16 vCPUs (AMD EPYC, Intel Xeon).", "melt and quench of the insulator on the channel with PET-MAD, 10 runs (265 atoms): 640 to 1,580 s each on 16 vCPUs (AMD EPYC, Intel Xeon).", "r²SCAN relaxation of the stack in our DFT code, 10 runs (265 atoms): 433 to 1,292 s each on 16 vCPUs (AMD EPYC, Intel Xeon)."]}